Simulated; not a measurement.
{"formula": "Ti6TaFe5", "space_group": "Immm", "property": "magnetic ground state among collinear orders", "method": {"name": "r²SCAN", "program": "dft", "known_error": "On metals of V to Ni other than oxides and halides in our tests, it told rightly whether a magnet has a net moment or is an antiferromagnet in 82 of 96, made strong magnets' net moments 14% too large on average, and gave moments to 13 of 22 that have no magnetic order. Its competing phases and elements may have used any of our builds. Put on one zero, their energies agreed within 0.13 meV per atom in nine of ten, but about one magnetic run in fifty ended in another state."}, "notes": ["The moments are spins alone, and a site's is that within a sphere whose radius is about 0.4 of its atom's shortest bond.", "A label such as Ti1 counts that element's sites, in the structure's order.", "The values with spin–orbit coupling rest on a further run, with no atom moved and the spins started along c. All the others leave it out.", "Moments that are too large can reverse the polarisation's sign, as they do in iron.", "r²SCAN puts the magnetic metals Cr, Fe and Co too low in energy beside many of their compounds, so one that has been made can seem unstable, most of all where that element is among its competing phases.", "In our tests r²SCAN made most magnetic metals' net moments too large, a few by over half. A weak moment can be several times too large, and even a large one may not be real."], "caution": "Some of these results are doubtful; see the notes after them.", "structure": {"cell": {"a": 4.293, "b": 6.16, "c": 12.902}, "sites": [["Ti", "4g", 0, 0.2658, 0], ["Ti", "8l", 0, 0.2429, 0.3286], ["Ta", "2b", 0, 0.5, 0.5], ["Fe", "2c", 0.5, 0.5, 0], ["Fe", "4i", 0, 0, 0.1629], ["Fe", "4j", 0.5, 0, 0.3305]], "relaxed_in": "r²SCAN", "starting_structure": "a guess, made by putting other elements into a known structure and scaling its cell"}, "values": {"magnetic_order": "ferrimagnetic", "kind_of_order_is_decided_in_this_method": true, "net_moment_μB_per_formula_unit": 3.94, "magnetisation_T": 0.27, "site_moments_μB": {"Ti1": -0.59, "Ti2": -0.74, "Ta": 0.45, "Fe1": 1.99, "Fe2": 2.18, "Fe3": 1.81}, "spin_polarisation_at_fermi_level_percent": -28, "with_spin_orbit": {"sizes_of_spin_moments_μB": {"Ti": {"from": 0.58, "to": 0.74}, "Ta": 0.45, "Fe": {"from": 1.81, "to": 2.18}}, "net_spin_moment_μB_per_formula_unit": 4.05}, "without_it_on_the_same_k_points": {"sizes_of_spin_moments_μB": {"Ti": {"from": 0.58, "to": 0.74}, "Ta": 0.47, "Fe": {"from": 1.81, "to": 2.19}}, "net_spin_moment_μB_per_formula_unit": 4.08}, "list_of_orders": [{"order": "parallel spins on Fe1, Fe2 and Fe3 with Ti1 and Ti2 opposed", "energy_meV_per_magnetic_atom": 0}, {"order": "spins opposed in all of the Fe3–Ti2 pairs at 2.59 Å, all at 2.62 Å, none of the Fe2–Fe3 pairs at 3.05 Å, half at 3.08 Å and all of the Fe2–Fe2 pairs at 4.20 Å (0.7 μB on only half of the Ti)", "energy_meV_per_magnetic_atom": 44}, {"order": "spins opposed in half of the Fe2–Fe3 pairs at 3.05 Å, none at 3.08 Å and none of the Fe2–Fe2 pairs at 4.20 Å (0.1 μB on Ti and 1.2 to 1.9 μB on Fe)", "energy_meV_per_magnetic_atom": 55}]}, "ground_state": {"method": "r²SCAN", "program": "dft", "energy_above_hull_meV_per_atom": 118}, "notes_on_the_results": {"notes": ["By their coarse meshes of k-points, the list's energies can be several meV off.", "The polarisation is averaged over about 0.1 eV, and is negative since it favours the minority spin.", "This is the lowest state found from 29 collinear starts. The list's distances and energies, per Fe, are from rougher runs with fewer k-points, on the structure relaxed from parallel spins. With the two compared states relaxed and with the full k-points, the best other state whose large spins aren't parallel lies 28 meV per Fe higher. The list leaves out further states, from +55 up.", "The best other state, which lay at +44 meV per Fe in the rougher runs, has relaxed into a structure that differs from the ground state's by a strain of up to 2.3% and shifts of up to 0.05 Å. A start with parallel spins that is relaxed from there reaches no clearly lower form."]}}